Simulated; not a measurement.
{"property": "hyperfine couplings of a paramagnetic defect, as ESR and ENDOR would see them", "host": "4H-SiC", "formula": "SiC", "defect": "F on a site of C next to an interstitial O", "symbol": "F_C–O_i", "charge": 0, "spin_S": "1/2", "lies_on": "the quasi-cubic site of C", "method": "Every coupling is calculated by DFT, and not measured, in the plane-wave PAW program VASP 6.6.1 (a patched build), with the tensors as in Szász, Hornos, Marsman and Gali (Phys. Rev. B 88, 075202). Each is under its method's name: the screened hybrid HSE06; DD-PBE0, an unscreened hybrid with a share of 1/ε∞ = 0.151 of exact exchange (with ε∞ from r²SCAN in our DFT code); the meta-GGA r²SCAN; or the GGA PBEsol. With less exact exchange a trapped carrier tends to spread further. The cell has 160 sites, on r²SCAN's lattice from our DFT code, with the Γ point alone, a cutoff of 400 eV and the PAW files C, F, O and Si_GW. The starting structure and the spin came from an earlier search over sites, shapes and spins, in r²SCAN and HSE06 in our DFT code. HSE06 relaxed it at that spin, aiming at forces under 0.05 eV/Å. Each method was then made self-consistent at that one structure and spin, from HSE06's orbitals. To show the one k-point's error, which is probably smaller in the hybrids, PBEsol was also run on a 2×2×2 Monkhorst–Pack mesh. The contact term includes VASP's perturbative term for the core's polarisation at C, F and O, which VASP finds with a GGA's potential in every method. It leaves out the frozen core's polarisation at Si. The calculation is scalar-relativistic, with no spin–orbit coupling, and so has no g shift and no orbital term. It has no vibrations either. Nuclear spins, moments and abundances are from EasySpin's table, after Stone (IAEA INDC(NDS)-0658 and 0650).", "lab_check": "For nuclei other than transition-metal guests' own, the method passed its check against 73 measured couplings of 45 centres: HSE06's median error in a coupling's size was 7%, with 65 within 30%. DD-PBE0's was 7%, r²SCAN's 10% and PBEsol's 19%. HSE06's median error in 16 measured quadrupole couplings' sizes was 8%, and 58 of 71 centres had the point group of their source's model. Signs weren't checked, and many of the measured values were read from abstracts or from others' tables. Another 8 measured centres have no finished calculation.", "known_error": "In tests in HSE06 on a few centres, the largest coupling of the atom with the most spin changed by up to 7% in a cell twice as large (5 centres, in SiC, AlN, Si₃N₄ and HfO₂), by up to 3% with a higher cutoff and finer grids (9 centres), and by under 1% when relaxed further (10). In the first two of those tests, weaker couplings changed by up to 11% and 6%. All of those were at the Γ point. For five more centres in smaller cells of InGaZnO₄, In₂O₃ and ZnO, three of them at a mean-value point, the higher cutoff and finer grids changed none by over 4%. In narrower gaps the spin reaches further, and the errors are larger: for Se⁺ in Si, in PBEsol, 512 sites on a mesh changed the nearest Si's coupling by about 20%, and a weaker one by over a factor of two. Each PAW file was tested on a few small radicals or free ions, against all-electron X2C in PySCF in the same functional, with the coupling's operator by our own code. Each isotope below has VASP's error in a for the worst test with s-like spin, and for the worst with pure p or d spin, whose a comes from polarisation alone, where there was such a test. Those errors are percentages of the all-electron HSE06 value, and a positive one lies on the side away from zero. With p or d spin, much of r²SCAN's and PBEsol's difference from HSE06 in a is this error in the core's treatment, so b and the atoms' spins compare the functionals more fairly. The field gradients weren't tested in that way. Quadrupole couplings of B, Zn, Ga, Ge and In may be somewhat off. Searching 61 defects again, with three times the random moves, found a lower state at 7 of their 183 stable charges (4%).", "definitions": "Couplings are for H = S·A·I, with the state's whole spin S, and include the sign of the isotope's magnetic moment. The isotropic part a is the contact term. The axial part b is half of the dipolar principal value of largest size, so an axial tensor has a + 2b along its axis and a − b across it. At g = 2, 28.0 MHz splits a line by 1 mT. Vzz is the electric field gradient's principal value of largest size, and η is |Vxx − Vyy|/|Vzz|. In the methods other than HSE06, b and Vzz are from the principal values whose axes lie nearest to HSE06's. An atom's spin is the net spin, in electrons, of all the space that is nearer to it than to any other atom, so a vacancy's is shared among its neighbours. The parts by angular momentum are those within its PAW sphere, which misses much of a diffuse orbital and can take in some of a neighbour's. Places are in Å from the defect's middle. They and the axes are in the Cartesian frame of the primitive cell below. A small v is a vacancy.", "notes": ["In HSE06 15% of the net spin lies on the half of the cell's atoms that are furthest from the defect and from its main spins, so its couplings probably depend on the cell's size."], "structure_in_HSE06": {"in_words": "One O lies 0.82 Å from a 4-fold site of C, with 2 Si at 1.64 to 1.65 Å and 1 F at 2.09 Å. One F lies between the sites, with 2 Si at 1.77 Å and 1 O at 2.09 Å. Those two atoms are 2.09 Å apart.", "atoms_as_element_x_y_z_spin": ["O -0.74 -0.43 -0.60 0.02", "F 0.74 0.43 0.60 0.02", "Si -1.85 -1.07 0.42 0.02", "Si -0.28 -0.16 -2.16 0.02", "Si 1.67 -1.08 0.64 0.14", "Si -0.10 1.99 0.64 0.14", "C 1.43 2.67 -0.12 0.01", "C 3.02 -0.09 -0.12 0.01", "C -0.18 1.74 2.47 0.00", "C 1.42 -1.03 2.47 0.00", "Si 2.94 1.70 0.50 0.03", "Si -0.15 -0.09 3.01 0.02", "C -1.74 -2.83 -0.13 0.00"]}, "spin_on_all_atoms_by_element": {"HSE06": {"C": 0.2, "F": 0.02, "O": 0.02, "Si": 0.76}, "DD-PBE0": {"C": 0.2, "F": 0.02, "O": 0.02, "Si": 0.76}, "r²SCAN": {"C": 0.19, "F": 0.02, "O": 0.02, "Si": 0.77}, "PBEsol": {"C": 0.24, "F": 0.02, "O": 0.02, "Si": 0.72}, "PBEsol on the mesh": {"C": 0.27, "F": 0.02, "O": 0.02, "Si": 0.69}}, "isotopes": {"¹⁹F": {"I": "1/2", "γ/2π_MHz/T": 40.078, "natural_abundance_percent": 100.0, "tests_on_radicals": {"with s-like spin": {"all_electron_a_in_HSE06_MHz": 999, "VASP's_error_percent": {"HSE06": -1, "r²SCAN": 7, "PBEsol": 0}}, "with pure p spin": {"all_electron_a_in_HSE06_MHz": 153, "VASP's_error_percent": {"HSE06": 32, "r²SCAN": 205, "PBEsol": 59}}, "VASP's_error_in_b_in_HSE06_percent": 1}}, "¹⁷O": {"I": "5/2", "γ/2π_MHz/T": -5.774, "Q_barn": -0.0256, "natural_abundance_percent": 0.038, "tests_on_radicals": {"with s-like spin": {"all_electron_a_in_HSE06_MHz": -275, "VASP's_error_percent": {"HSE06": 3, "r²SCAN": 15, "PBEsol": 6}}, "with pure p spin": {"all_electron_a_in_HSE06_MHz": -58.8, "VASP's_error_percent": {"HSE06": 5, "r²SCAN": 69, "PBEsol": 19}}, "VASP's_error_in_b_in_HSE06_percent": 2}}, "²⁹Si": {"I": "1/2", "γ/2π_MHz/T": -8.465, "natural_abundance_percent": 4.6832, "tests_on_radicals": {"with s-like spin": {"all_electron_a_in_HSE06_MHz": -416, "VASP's_error_percent": {"HSE06": 1, "r²SCAN": -5, "PBEsol": 2}}, "with pure p spin": {"all_electron_a_in_HSE06_MHz": -145, "VASP's_error_percent": {"HSE06": 3, "r²SCAN": -15, "PBEsol": 8}}, "VASP's_error_in_b_in_HSE06_percent": -1}}, "¹³C": {"I": "1/2", "γ/2π_MHz/T": 10.708, "natural_abundance_percent": 1.07, "tests_on_radicals": {"with s-like spin": {"all_electron_a_in_HSE06_MHz": 288, "VASP's_error_percent": {"HSE06": 1, "r²SCAN": 9, "PBEsol": 5}}, "with pure p spin": {"all_electron_a_in_HSE06_MHz": 83.2, "VASP's_error_percent": {"HSE06": 5, "r²SCAN": 40, "PBEsol": 19}}, "VASP's_error_in_b_in_HSE06_percent": 3}}}, "about_the_shells": "No symmetry was imposed on the runs. The approximate point group has those of the crystal's operations that keep the nearby atoms within 0.07 Å (0.2 Å in a flexible network, if its bonds match), and the main spins and their couplings within 15%, in HSE06 or on a mesh if one was run. Spins and tensors are averaged over it, since the supercell and its k-point often have less symmetry than the defect. Where they split like nuclei by more than that, the group found is too low. A shell is the nuclei of one element that lie about as far from the defect's middle and whose principal values match within about 5% of the largest, by symmetry or by chance. Its values are their mean, and its place, neighbours and axis are those of one of them. Only the defect's own atoms, those with the most spin and the most strongly coupled are given, and none that lies nearly as close to the defect's image in the next cell. The values are for one frozen structure, whose spin can be gathered on fewer atoms than ESR finds. A real centre that hops or tunnels between like distortions shows their average, and one on another of the host's sites may differ.", "approximate_point_group": "Cs", "shells": [{"nucleus": "¹⁹F", "count": 1, "role": "the defect's own", "place_Å": "0.74 0.43 0.60", "from_the_nearest_atom_with_the_most_spin_Å": 1.77, "neighbours": "2 Si at 1.77 Å", "spin_on_each_atom": {"HSE06": 0.019, "DD-PBE0": 0.019, "r²SCAN": 0.018, "PBEsol": 0.019, "PBEsol on the mesh": 0.019}, "spin_in_its_sphere_in_HSE06": {"s": 0.005, "p": -0.001}, "isotropic_a_MHz": {"HSE06": 564, "DD-PBE0": 548, "r²SCAN": 536, "PBEsol": 491, "PBEsol on the mesh": 533}, "core's_part_of_a_in_HSE06_MHz": 12.6, "axial_b_MHz": {"PBEsol": 9.3, "PBEsol on the mesh": 5.38}, "principal_values_in_HSE06_MHz": [586, 564, 543]}, {"nucleus": "¹⁷O", "count": 1, "role": "the defect's own", "place_Å": "-0.74 -0.43 -0.60", "from_the_nearest_atom_with_the_most_spin_Å": 2.79, "neighbours": "2 Si at 1.64 to 1.65 Å", "spin_on_each_atom": {"HSE06": 0.021, "DD-PBE0": 0.021, "r²SCAN": 0.021, "PBEsol": 0.021, "PBEsol on the mesh": 0.019}, "spin_in_its_sphere_in_HSE06": {"s": 0.005, "p": 0.004}, "isotropic_a_MHz": {"HSE06": -49.3, "DD-PBE0": -48.6, "r²SCAN": -47.4, "PBEsol": -47.4, "PBEsol on the mesh": -49.4}, "core's_part_of_a_in_HSE06_MHz": -0.35, "axial_b_MHz": {"HSE06": -1.54, "DD-PBE0": -1.54, "r²SCAN": -1.47, "PBEsol": -1.52, "PBEsol on the mesh": -0.94}, "principal_values_in_HSE06_MHz": [-52.4, -48.1, -47.5], "axis_of_b_in_HSE06": "0.67 0.39 0.64", "quadrupole_coupling_eQVzz/h_MHz": {"HSE06": -6.05, "DD-PBE0": -5.96, "r²SCAN": -5.96, "PBEsol": -5.62, "PBEsol on the mesh": -5.58}, "η_in_HSE06": 0.03}, {"nucleus": "²⁹Si", "count": 1, "place_Å": "-0.15 -0.09 3.01", "from_the_nearest_atom_with_the_most_spin_Å": 3.15, "neighbours": "4 C at 1.89 to 1.91 Å", "spin_on_each_atom": {"HSE06": 0.016, "DD-PBE0": 0.016, "r²SCAN": 0.017, "PBEsol": 0.015, "PBEsol on the mesh": 0.013}, "spin_in_its_sphere_in_HSE06": {"s": 0.011, "p": 0.002, "d": 0.001}, "isotropic_a_MHz": {"HSE06": -106, "DD-PBE0": -105, "r²SCAN": -106, "PBEsol": -99.7, "PBEsol on the mesh": -83.6}, "axial_b_MHz": {"HSE06": -0.73, "DD-PBE0": -0.71, "r²SCAN": -0.74, "PBEsol": -0.64, "PBEsol on the mesh": -0.25}, "principal_values_in_HSE06_MHz": [-107, -105, -105], "axis_of_b_in_HSE06": "0.74 0.43 -0.51"}, {"nucleus": "²⁹Si", "count": 2, "role": "the one with the most spin in HSE06", "place_Å": "-0.10 1.99 0.64", "neighbours": "1 F at 1.77 Å and 3 C at 1.84 to 1.85 Å", "spin_on_each_atom": {"HSE06": 0.142, "DD-PBE0": 0.139, "r²SCAN": 0.149, "PBEsol": 0.125, "PBEsol on the mesh": 0.114}, "spin_in_its_sphere_in_HSE06": {"s": 0.006, "p": 0.059, "d": 0.004}, "isotropic_a_MHz": {"HSE06": -51.8, "DD-PBE0": -48.5, "r²SCAN": -68.8, "PBEsol": -41.8, "PBEsol on the mesh": -37.9}, "axial_b_MHz": {"HSE06": -19.4, "DD-PBE0": -19.3, "r²SCAN": -20.3, "PBEsol": -17.9, "PBEsol on the mesh": -16.4}, "principal_values_in_HSE06_MHz": [-90.7, -32.7, -32.1], "axis_of_b_in_HSE06": "0.04 0.94 0.35"}, {"nucleus": "²⁹Si", "count": 2, "place_Å": "-1.69 4.35 0.51", "from_the_nearest_atom_with_the_most_spin_Å": 2.85, "neighbours": "4 C at 1.88 to 1.92 Å", "spin_on_each_atom": {"HSE06": 0.047, "DD-PBE0": 0.046, "r²SCAN": 0.047, "PBEsol": 0.043, "PBEsol on the mesh": 0.035}, "spin_in_its_sphere_in_HSE06": {"s": 0.003, "p": 0.008, "d": 0.007}, "isotropic_a_MHz": {"HSE06": -30.5, "DD-PBE0": -29.3, "r²SCAN": -32.2, "PBEsol": -27.5, "PBEsol on the mesh": -22.0}, "axial_b_MHz": {"HSE06": -2.54, "DD-PBE0": -2.49, "r²SCAN": -2.75, "PBEsol": -2.26, "PBEsol on the mesh": -1.59}, "principal_values_in_HSE06_MHz": [-35.6, -28.3, -27.6], "axis_of_b_in_HSE06": "0.80 0.22 0.56"}, {"nucleus": "²⁹Si", "count": 1, "place_Å": "2.94 1.70 0.50", "from_the_nearest_atom_with_the_most_spin_Å": 3.06, "neighbours": "4 C at 1.87 to 1.90 Å", "spin_on_each_atom": {"HSE06": 0.026, "DD-PBE0": 0.026, "r²SCAN": 0.027, "PBEsol": 0.025, "PBEsol on the mesh": 0.02}, "spin_in_its_sphere_in_HSE06": {"s": 0.003, "p": 0.005, "d": 0.003}, "isotropic_a_MHz": {"r²SCAN": -27.2, "PBEsol": -24.1, "PBEsol on the mesh": -17.6}, "axial_b_MHz": {"HSE06": -1.9, "DD-PBE0": -1.88, "r²SCAN": -2.15, "PBEsol": -1.71, "PBEsol on the mesh": -1.17}, "principal_values_in_HSE06_MHz": [-28.1, -22.7, -22.2], "axis_of_b_in_HSE06": "0.45 0.26 0.85"}, {"nucleus": "¹³C", "count": 2, "place_Å": "6.03 -0.10 -0.13", "from_the_nearest_atom_with_the_most_spin_Å": 4.54, "neighbours": "4 Si at 1.87 to 1.89 Å", "spin_on_each_atom": {"HSE06": 0.007, "DD-PBE0": 0.007, "r²SCAN": 0.007, "PBEsol": 0.007, "PBEsol on the mesh": 0.008}, "spin_in_its_sphere_in_HSE06": {"s": 0.002, "p": 0.003}, "isotropic_a_MHz": {"HSE06": 16.7, "DD-PBE0": 16.7, "r²SCAN": 17.0, "PBEsol": 17.0, "PBEsol on the mesh": 22.5}, "core's_part_of_a_in_HSE06_MHz": 0.01, "axial_b_MHz": {"HSE06": 0.43, "DD-PBE0": 0.43, "r²SCAN": 0.46, "PBEsol": 0.42, "PBEsol on the mesh": 0.36}, "principal_values_in_HSE06_MHz": [17.6, 16.4, 16.3], "axis_of_b_in_HSE06": "0.81 0.35 -0.47"}, {"nucleus": "²⁹Si", "count": 2, "place_Å": "2.95 -0.09 3.06", "from_the_nearest_atom_with_the_most_spin_Å": 2.91, "neighbours": "4 C at 1.88 to 1.89 Å", "spin_on_each_atom": {"HSE06": 0.003, "DD-PBE0": 0.003, "r²SCAN": 0.003, "PBEsol": 0.003, "PBEsol on the mesh": 0.003}, "spin_in_its_sphere_in_HSE06": {"s": 0.002}, "isotropic_a_MHz": {"PBEsol": -14.7, "PBEsol on the mesh": -10.6}, "axial_b_MHz": {"HSE06": -0.2, "DD-PBE0": -0.2, "r²SCAN": -0.22, "PBEsol": -0.19, "PBEsol on the mesh": -0.18}, "principal_values_in_HSE06_MHz": [-16.1, -15.5, -15.4], "axis_of_b_in_HSE06": "0.42 0.75 0.51"}], "agreement_between_methods": {"about": "Each is against HSE06. The overlap is 1 − Σ|s − s′|/Σ(|s| + |s′|) over all atoms, and is 1 where their spins are the same. The counts and the mean are over the shells above that have a principal value of 5 MHz or more in HSE06, and the mean is of the changes' sizes, in the principal value whose axis lies nearest to that of HSE06's largest.", "DD-PBE0": {"overlap_of_the_atoms'_spins": 0.99, "shells_with_the_same_sign_of_a": "8 of 8", "same_strongest_shell": true, "mean_change_in_the_largest_principal_value_percent": 2}, "r²SCAN": {"overlap_of_the_atoms'_spins": 0.97, "shells_with_the_same_sign_of_a": "8 of 8", "same_strongest_shell": true, "mean_change_in_the_largest_principal_value_percent": 7}, "PBEsol": {"overlap_of_the_atoms'_spins": 0.95, "shells_with_the_same_sign_of_a": "8 of 8", "same_strongest_shell": true, "mean_change_in_the_largest_principal_value_percent": 7}}, "host_crystal": {"space_group": "P6_3mc", "primitive_cell_Å": ["3.0779 0.0000 0.0000", "-1.5390 2.6655 0.0000", "0.0000 0.0000 10.0772"], "supercell_matrix": [[0, 4, 0], [2, -1, -1], [-5, -2, 0]], "nearest_image_Å": 12.3}, "run_times": ["a rough start in PBEsol or PBEsol+U, an HSE06 relaxation, and the couplings in HSE06 and then in the three other methods, and in PBEsol on a mesh, in VASP (161 atoms): 3,312 s on 16 vCPUs (AMD EPYC)."]}